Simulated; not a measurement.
{"formula": "Sr8PtSi2O14", "space_group": "C2", "property": "Pockels effect", "method": {"name": "r²SCAN perturbation theory for χ⁽²⁾, the Raman tensors, the Born charges and the vibrations at Γ, in a clamped cell at 0 K and at low optical frequency", "program": "The DFT code, with our own scripts for combining those by Veithen, Gonze and Ghosez's formula", "known_error": "The error of these figures isn't known, since our tests against measurement counted no such run."}, "notes": ["The values leave out spin–orbit coupling.", "The remaining notes are on the crystal's structure and ground state.", "In our tests on compounds of Rh, Ir, Pd, Pt or Au with oxygen or a halogen, the gap in r²SCAN was typically 30 to 50% narrower than HSE06's, which may itself be too wide."], "caution": "Some of these results are doubtful; see the notes after them.", "structure": {"cell": {"a": 18.93, "b": 5.729, "c": 7.183, "beta": 110.54}, "sites": [["Sr", "4c", 0.0225, 0, 0.8007], ["Sr", "4c", 0.0924, 0.4808, 0.4596], ["Sr", "4c", 0.167, 0.5014, 0.9956], ["Sr", "4c", 0.1852, 0.9958, 0.292], ["Pt", "2a", 0, 0.5003, 0], ["Si", "4c", 0.1712, 0.9787, 0.7063], ["O", "4c", 0.0383, 0.5033, 0.7598], ["O", "4c", 0.0802, 0.261, 0.1414], ["O", "4c", 0.0799, 0.7381, 0.1406], ["O", "4c", 0.0874, 0.0205, 0.541], ["O", "4c", 0.1737, 0.0283, 0.9315], ["O", "4c", 0.1974, 0.7086, 0.6965], ["O", "4c", 0.2302, 0.1551, 0.6565]], "relaxed_in": "r²SCAN", "starting_structure": "a calculated one from the Materials Project"}, "values": {"largest_r_pm_per_V": null, "largest_n3r_pm_per_V": null, "largest_n3r_over_the_permittivity_along_the_field_pm_per_V": null}, "ground_state": {"method": "r²SCAN", "program": "dft", "energy_above_hull_meV_per_atom": 3, "magnetic_order": "none"}, "notes_on_the_results": {"notes": ["This run failed a check, so its figures are only in these notes, as calculated, and aren't given as values. The polar vibrations' springs are so weak, above all that of the one at 39 cm⁻¹, that an error of 0.06 eV/Å² in the force constants could change the result by more than a quarter. That vibration's kinetic energy is 49% O and 43% Sr.", "The electrons' response keeps r²SCAN's own gap, which is about 2.7 eV on its k-mesh, though a mesh can miss the band edges. The cell is clamped, as above its acoustic resonances, so the part that a piezoelectric strain adds is left out.", "r in pm/V, with its electrons' and its ions' parts in brackets, and x along a, y along b and z normal to both: r₂₂ = +1.93 (+0.54, +1.40), r₆₁ = −1.63 (−0.21, −1.42), r₄₁ = +1.08 (+0.01, +1.06), r₄₃ = −0.49 (−0.11, −0.39), r₁₂ = +0.25 (−0.21, +0.45), r₃₂ = −0.22 (−0.10, −0.12), and the other independent entries are smaller.", "The largest coefficient for any polarisation of the light and direction of the field is 2.27 pm/V, for light polarised at θ = 72° from z and φ = 122° from x, and a field at θ = 81° from z and φ = −146° from x. The clamped permittivity along that field is 18.2.", "Of that coefficient, taken as positive, the electrons give +0.32 pm/V and the ions +1.96. The ions' largest parts come from the vibrations at 39 cm⁻¹ (+1.75 pm/V, with its kinetic energy 49% on O and 43% on Sr) and 76 cm⁻¹ (−0.45 pm/V, with 84% on Sr and 15% on O). An assumed error of 0.06 eV/Å² in the force constants could change the largest r by about 0.81 pm/V.", "The electrons' refractive index n at low frequency is 1.844 for light polarised along b; 1.874 at θ = 51° from z and φ = 180° from x; 1.887 at θ = 39° from z and φ = 0° from x (x lies along a, and z is normal to a and b). A field E changes the refractive index n by −n³rE/2.", "The product n³r reaches 14.5 pm/V, for about the same light and field as r.", "The ratio of n³r to the clamped permittivity along the field reaches 0.82 pm/V, for light polarised at θ = 72° from z and φ = 119° from x, and a field at θ = 67° from z and φ = −134° from x. There n is 1.854, the clamped permittivity is 16.9, and r is 2.17 pm/V, of which the electrons give +0.34 pm/V and the ions +1.83. The ions' largest part comes from the vibration at 39 cm⁻¹ (+1.30 pm/V, with its kinetic energy 49% on O and 43% on Sr). An assumed error of 0.06 eV/Å² in the force constants could change the r in the largest n³r over the permittivity by about 0.62 pm/V."]}, "run_times": {"this_property": ["r²SCAN DFPT Raman tensors and χ⁽²⁾ with their ground state (25 atoms, 4×4×4 k-mesh, further k-points of its own for the field's response): 3.4 min on 16 vCPUs (AMD EPYC).", "r²SCAN DFPT Γ-point phonons, permittivity and Born charges with their ground state (25 atoms, 48 k-points, further k-points of its own for the field's response): 2.1 min on 16 vCPUs (AMD EPYC).", "Together these used 89 vCPU-minutes."]}}